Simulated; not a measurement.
{"formula": "Ag2RhF5", "space_group": "Cmcm", "property": "band gap under pressure", "method": {"name": "r²SCAN, from cells of slightly less and more volume with the shape and atoms relaxed, at 0 K", "program": "dft", "known_error": "In our tests of r²SCAN on nine mostly stiff crystals without moments, the gap's dE/d ln V was on average 1.0 eV from the measured one and its dE/dP 7 meV per GPa, though a soft crystal's error per GPa can be many times that."}, "notes": ["The remaining notes are on the crystal's structure and ground state.", "r²SCAN puts Cu's and Ag's filled d levels too high, so such a compound's gap is typically 1 to 2 eV too narrow, and can close."], "caution": "Some of these results are doubtful; see the notes after them.", "structure": {"cell": {"a": 3.992, "b": 12.579, "c": 10.176}, "sites": [["Ag", "8f", 0, 0.1298, 0.1046], ["Rh", "4c", 0, 0.838, 0.25], ["F", "4c", 0, 0.3182, 0.25], ["F", "8f", 0, 0.0522, 0.6137], ["F", "8f", 0, 0.2732, 0.6113]], "relaxed_in": "r²SCAN", "starting_structure": "a calculated one from the Alexandria database"}, "values": {"gap_slope_with_pressure_meV_per_GPa": 11.7, "gap_slope_with_log_volume_eV": -0.67, "least_direct_gap_slope_with_log_volume_eV": -1.22, "hydrostatic_bulk_modulus_GPa": 56.9}, "ground_state": {"method": "r²SCAN", "program": "dft", "energy_above_hull_meV_per_atom": 61, "band_gap_eV": 0.86, "magnetic_order": "none"}, "notes_on_the_results": {"notes": ["With 2% less and more volume (steps of 0.02 in ln V), and the shape and atoms relaxed, the pressure changes by +1.22 and −1.06 GPa, which is a bulk modulus of 56.9 GPa. Each 1% of volume changes a by 0.24%, b by 0.13% and c by 0.63%.", "The r²SCAN gap changes by +10 meV when squeezed and by −16 meV when stretched, so dE/d ln V is −0.67 eV and dE/dP is 11.7 meV per GPa. The two sides differ, so that slope is rough.", "The least direct gap changes by +21 meV when squeezed and by −28 meV when stretched, so its dE/d ln V is −1.22 eV and its dE/dP is 21.5 meV per GPa.", "In this method a strain lowers the structure's energy, so it is mechanically unstable, and these results are for it with its symmetry kept.", "A slope of under 1 eV in the volume is within the method's error, so even its sign is unsure."]}, "run_times": {"this_property": ["r²SCAN relaxation in a fixed cell, 8 runs (16 atoms, 180 k-points): from 10 s (1 step) to 22 s (4 steps) on 16 vCPUs (AMD EPYC), summing to 2.2 min.", "r²SCAN single point with band energies, 3 runs (16 atoms, 96 k-points): from 21 s (bands at 33 k-points) to 23 s (bands at 34 k-points) on 4 vCPUs (AMD EPYC), summing to 66 s.", "Together these used 40 vCPU-minutes."]}}